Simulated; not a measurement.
{"formula": "VFePt", "space_group": "Cmcm", "property": "altermagnetism and spin splitting", "method": {"name": "r²SCAN", "program": "dft", "known_error": "Its classing of a given order agreed with a second analysis for all 137 antiferromagnets in our tests, so it is as sure as the calculated order and structure."}, "notes": ["These values belong to the calculated collinear order, which may well not be the real one, and another order would have others.", "The values leave out spin–orbit coupling.", "The remaining notes are on the crystal's structure and ground state.", "r²SCAN puts the magnetic metals Cr, Fe and Co too low in energy beside many of their compounds, so one that has been made can seem unstable, most of all where that element is among its competing phases.", "r²SCAN can give a metal moments that are too large, or that the real one lacks, and can choose the wrong order.", "r²SCAN's large moments on V made several metals' volumes over 5% too large in our tests."], "structure": {"cell": {"a": 3.822, "b": 10.974, "c": 3.95}, "sites": [["V", "4c", 0, 0.0958, 0.25], ["Fe", "4c", 0, 0.7505, 0.25], ["Pt", "4c", 0, 0.4129, 0.25]], "relaxed_in": "r²SCAN", "starting_structure": "a calculated one from the Alexandria database"}, "values": {"is_altermagnet": false, "largest_spin_moment_within_a_sphere_μB": 2.98}, "ground_state": {"method": "r²SCAN", "program": "dft", "energy_above_hull_meV_per_atom": 83, "magnetic_order": "antiferromagnetic"}, "notes_on_the_results": {"notes": ["In the calculated order, spins are opposed in all of the Fe–V pairs at 2.56 Å and in all at 2.60 Å. The real crystal's pattern can be another.", "It isn't an altermagnet, since a translation takes one spin's atoms to the other's, which makes the two spins' bands the same at every k-point. None of the orders that were searched is one."]}}